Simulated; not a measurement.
{"formula": "Ag4Ga", "space_group": "I4/m", "property": "relaxed structure and formation energy", "method": {"name": "r²SCAN", "program": "dft", "known_error": "On alloys and other crystals with few anions or none in our tests, it missed measured formation enthalpies by 0.05 eV per atom and volumes by 1.5% on average. Its competing phases and elements may have used any of our builds. Put on one zero, their energies agreed within 0.13 meV per atom in nine of ten, but about one magnetic run in fifty ended in another state."}, "notes": ["A learned potential took the relaxation's first steps, and DFT finished it. No distortion of lower symmetry was looked for, except any that an order of spins or orbitals brings, so the crystal may be unstable against one.", "The hull is built from a list of measured and predicted phases of these elements, in the same method. Most of those were relaxed by a learned potential and then loosely by DFT, which in a few left the potential's cell as it was.", "In our tests the cohesive energies of 22 transition metals missed by 0.4 eV per atom on average, and a compound carries its elements' errors in proportion.", "The states at the Fermi level are averaged over about 0.1 eV.", "The formation energy is relative to fcc Ag and α-Ga.", "Our list of phases has no other structure of this formula, so none was compared."], "structure": {"cell": {"a": 6.418, "c": 4.132}, "sites": [["Ag", "8h", 0.1993, 0.3939, 0], ["Ga", "2a", 0, 0, 0]], "relaxed_in": "r²SCAN", "before_relaxation": {"source": "a calculated one from the Alexandria database", "space_group": "I4/m", "cell": {"a": 6.47, "c": 4.214}, "sites": [["Ag", "8h", 0.1986, 0.3931, 0], ["Ga", "2a", 0, 0, 0]]}}, "values": {"formation_energy_eV_per_atom": 0.009, "energy_above_hull_meV_per_atom": 22, "cohesive_energy_eV_per_atom": 2.86, "band_gap_eV": 0.0, "states_at_fermi_level_per_eV_per_atom": 0.27, "unenhanced_sommerfeld_coefficient_mJ_per_K2_per_mol_of_atoms": 0.63, "density_g_per_cm3": 9.78, "volume_Å3_per_atom": 17.02, "magnetic_order": "none", "dimensions_of_bonding": 3, "is_polar": false, "nearest_neighbours_Å": {"Ag–Ga": 2.83}, "neighbours": {"Ag": "3 Ga (1 at 2.83 and 2 at 2.91 Å) and 9 Ag at 2.85 to 2.91 Å [cuboctahedron]", "Ga": "12 Ag (4 at 2.83 and 8 at 2.91 Å) [cuboctahedron]"}, "lowest_mixture_of_other_formulas": [{"formula": "Ag7Ga2", "space_group": "P-62m", "share_of_atoms": 0.9, "formation_energy_eV_per_atom": -0.014, "structure_is_by_analogy": true}, {"formula": "Ag", "share_of_atoms": 0.1}], "energy_above_that_mixture_meV_per_atom": 22}, "notes_on_the_results": {"notes": ["The relaxed crystal is itself among the listed phases, one from Alexandria.", "No lower state came from starting with parallel spins."]}, "run_times": {"relaxation_and_ground_state": ["The learned potential PET-MAD, first guess at the structure, which DFT may not use (5 atoms): 15 s on 4 vCPUs (AMD EPYC).", "r²SCAN single point, 5 runs (5 atoms): from 6 s (108 k-points, spin-polarised) to 12 s (1,215 k-points) on 4 vCPUs (AMD EPYC), summing to 41 s.", "r²SCAN relaxation (5 atoms, 500 k-points, 6 steps): 14 s on 4 vCPUs (AMD EPYC).", "r²SCAN single point with band energies (5 atoms, 500 k-points, bands at 366 k-points): 13 s on 4 vCPUs (AMD EPYC).", "Together these used 5.5 vCPU-minutes."]}}